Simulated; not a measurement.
{"material": "amorphous SiO₂/largely crystalline HfO₂ with an oxide layer of Cs", "family": "dipole layers between amorphous silica and largely crystalline hafnia", "design": {"dopant": "Cs", "codopant": null, "share": 50}, "added_cations_1e14_per_cm2": {"Cs": 7.26}, "method": "Learned potentials made this structure. NEP89 quenched the two films, and PET-MAD relaxed them, and then, with every mass set to 25 u, melted the middle of the stack at 5000 K, held it at 3200 K for 4.5 ps, cooled it to 1400 K in 9 ps and then to 100 K, and relaxed it. r²SCAN at 500 eV (PAW, Γ point, dipole correction) then relaxed it for up to 12 steps, towards 0.12 eV/Å. Atoms tagged 0 stayed where the potentials put them, and those tagged 2 moved as one body. The undoped stacks' and crystalline oxides' values were calculated beforehand in the DFT code, with the same PAW files. A threshold shift is the vacuum step of a blank, which is the same stack with a layer of HfO₂, less this stack's.", "check_against_measurements": "This method missed its check: for six elements, differences between mean shifts were 0.32 V off, where 0.25 was allowed and predicting no change gives 0.44. That supports a large change's direction, and not its size. The other quantities are unchecked. No measured shift was compared for Cs.", "limits": "There is no silicon channel, gate metal or fixed charge, and the layer was put at the interface by hand. The potentials have no explicit long-range electrostatics. PET-MAD's energies favour large dipoles more than r²SCAN's do, so it probably exaggerates differences between layers. The slab's free faces can set its gap. The melt's height is fixed by an assumed volume for each oxide, which the added thickness mostly repeats.", "note": "This is one small glass. Its step scatters from glass to glass by 0.6 to 1.2 V, depending on the layer, so only the mean of many is a prediction. A state's shares are as the DFT code divides it among the atoms, and another division would give other shares.", "zero_of_the_shifts": "The blank only adds HfO₂ to HfO₂, which should shift nothing, yet its vacuum step lies 0.26 ± 0.05 V from that of the stack with no layer, for an unknown cause. So the zero of these shifts is unsure by about that much, and those from the blank were mostly more negative than the measured ones.", "threshold_shift_of_all_cells_V": {"mean": -2.41, "standard_error": 0.131, "cells": 118, "mean_from_the_stack_with_no_layer": -2.133}, "r2SCAN": {"vacuum_step_hafnia_less_silica_eV": 1.374, "slab_gap_eV": 2.802, "highest_filled_state_shares": {"O": 0.95, "Si": 0.0, "Hf": 0.05, "Cs": 0.0}, "lowest_empty_state_shares": {"O": 0.7, "Si": 0.23, "Hf": 0.0, "Cs": 0.07}, "threshold_shift_V": -2.669, "largest_force_left_eV_per_angstrom": 0.243, "dopants": {"Cs": {"effective_coordination_number": 4.5, "oxygen_bond_angstrom": 3.022, "share_of_its_oxygens_on_Si": 0.52, "share_of_its_oxygens_on_Hf": 0.48}}, "Si_O_Si_bridges": 46, "oxygens_on_one_Si": 4, "O_O_bonds": 0}, "structure_from_the_learned_potentials": {"cell_angstrom": [10.5, 10.5, 30.0], "elements": "O O Si O O O O Si O O O Si O O O Si O Si Si O O O O O O O Si O Si Si O O O Si O O Si O Si O Si O O O O Si O O Si O Si O O O O Si O O Si O O Si Si O O Si Si O Si Si O O O O Hf O O O O O O O O O Hf Hf O Hf Hf O O Hf O Hf O O O Hf O Hf Hf O O O O O O Hf Hf O O O Hf Hf O O Hf O Hf O O Hf O O O Hf O O O O Hf Hf O Hf O O O Hf O O O O Hf Hf O Cs O Cs Cs Cs O O Cs Cs Cs Cs", "tags": "100010011000011001001011001001101010111110011001111100111000010011110011221211122212221211122112112121212221221112121211222212211112221121112121111111111111", "positions_angstrom": [[6.508, 8.99, 9.685], [10.329, 9.98, 5.305], [3.38, 1.358, 6.008], [6.757, 5.049, 8.202], [0.33, 9.174, 9.999], [6.169, 8.656, 5.505], [4.841, 9.188, 7.687], [4.765, 9.577, 12.062], [1.519, 3.904, 14.868], [3.032, 5.545, 5.08], [8.821, 7.913, 5.381], [7.364, 7.682, 6.048], [7.902, 3.769, 6.233], [8.712, 7.564, 9.917], [3.443, 1.982, 10.375], [0.332, 0.782, 6.123], [10.494, 8.426, 7.413], [4.273, 2.021, 8.974], [10.331, 9.633, 8.502], [9.469, 2.91, 8.229], [9.473, 4.845, 10.551], [4.723, 3.605, 8.829], [6.078, 4.809, 10.903], [5.433, 0.881, 9.096], [10.488, 4.592, 6.525], [1.016, 7.548, 5.114], [10.069, 3.652, 9.592], [3.54, 8.05, 5.742], [9.413, 3.357, 6.668], [1.306, 3.479, 13.381], [8.649, 0.791, 12.236], [0.295, 0.471, 7.727], [10.056, 2.407, 10.658], [10.304, 8.426, 5.783], [4.215, 8.352, 12.877], [1.853, 0.997, 5.688], [9.836, 8.188, 10.912], [9.234, 5.664, 13.169], [3.822, 1.966, 11.964], [7.969, 3.206, 12.387], [7.939, 9.946, 12.836], [9.912, 2.078, 5.801], [6.963, 6.157, 5.745], [6.99, 2.854, 9.964], [0.915, 4.452, 8.998], [3.625, 4.202, 5.846], [1.872, 6.428, 7.245], [0.29, 7.0, 11.447], [7.858, 8.564, 8.98], [4.249, 9.462, 10.449], [6.159, 4.147, 9.37], [9.008, 8.847, 12.129], [3.558, 1.579, 7.615], [3.666, 2.724, 5.156], [5.311, 2.669, 12.201], [5.208, 9.776, 9.169], [6.398, 9.814, 12.207], [4.324, 0.111, 5.541], [2.386, 6.914, 5.762], [5.187, 4.408, 6.214], [7.48, 7.823, 7.648], [10.174, 5.509, 11.938], [4.714, 9.126, 6.086], [2.556, 3.998, 7.07], [1.06, 4.655, 12.236], [9.312, 2.234, 12.111], [6.631, 3.317, 11.511], [3.995, 0.468, 12.556], [6.7, 4.818, 6.591], [1.29, 4.928, 7.481], [10.45, 2.482, 13.242], [8.732, 9.889, 8.707], [6.404, 5.75, 24.856], [1.153, 8.504, 23.095], [2.868, 3.217, 19.758], [1.145, 5.776, 22.904], [2.88, 8.579, 17.275], [4.6, 4.34, 19.271], [3.012, 7.077, 20.505], [4.657, 8.506, 23.083], [4.656, 0.531, 22.898], [6.404, 0.5, 24.851], [8.142, 9.834, 19.253], [2.901, 5.752, 24.85], [9.906, 9.624, 23.393], [8.152, 1.787, 24.488], [2.858, 1.906, 21.235], [8.152, 7.036, 24.485], [1.136, 0.706, 20.799], [8.191, 7.352, 19.25], [2.908, 4.66, 21.268], [4.653, 1.789, 24.482], [4.652, 3.255, 23.093], [4.565, 0.651, 20.653], [1.115, 2.12, 19.251], [9.903, 8.189, 24.92], [4.71, 9.599, 19.31], [8.102, 0.762, 20.722], [6.401, 8.191, 24.907], [4.764, 5.899, 20.634], [4.653, 7.041, 24.477], [8.426, 2.086, 19.132], [6.401, 2.941, 24.917], [6.317, 1.812, 20.52], [1.149, 3.252, 23.092], [9.9, 5.747, 24.856], [8.159, 8.501, 23.095], [9.855, 8.524, 19.73], [9.898, 4.371, 23.385], [9.9, 2.939, 24.913], [8.31, 4.593, 19.202], [9.89, 1.868, 21.169], [8.156, 5.932, 20.784], [2.9, 4.372, 23.385], [9.877, 9.853, 21.268], [2.907, 8.191, 24.906], [2.695, 8.693, 19.166], [9.907, 0.499, 24.864], [9.961, 3.293, 19.757], [1.175, 4.592, 19.293], [2.901, 2.94, 24.912], [2.906, 9.624, 23.382], [8.159, 0.525, 22.907], [4.654, 5.776, 22.9], [5.256, 7.019, 18.997], [1.152, 1.788, 24.484], [2.908, 0.5, 24.849], [6.537, 3.102, 17.251], [0.958, 9.883, 19.228], [6.422, 9.9, 21.268], [6.587, 3.355, 19.126], [6.403, 4.372, 23.387], [8.15, 3.248, 23.093], [1.15, 7.038, 24.484], [0.938, 7.363, 19.117], [9.93, 7.109, 21.143], [8.151, 5.775, 22.904], [1.228, 6.038, 20.728], [6.478, 4.622, 21.139], [2.82, 9.88, 21.138], [1.149, 0.529, 22.904], [4.068, 1.769, 19.006], [6.41, 9.624, 23.382], [6.45, 8.458, 19.749], [7.918, 9.76, 14.39], [3.139, 6.465, 10.496], [2.66, 2.672, 12.809], [5.374, 9.128, 16.296], [4.135, 2.374, 16.089], [9.083, 0.668, 16.697], [9.9, 4.614, 21.274], [6.455, 7.151, 21.232], [6.705, 6.765, 13.179], [1.513, 9.148, 13.851], [2.49, 5.823, 16.893], [8.815, 4.537, 15.907]]}, "structure_after_r2SCAN": {"cell_angstrom": [10.5, 10.5, 30.0], "elements": "O O Si O O O O Si O O O Si O O O Si O Si Si O O O O O O O Si O Si Si O O O Si O O Si O Si O Si O O O O Si O O Si O Si O O O O Si O O Si O O Si Si O O Si Si O Si Si O O O O Hf O O O O O O O O O Hf Hf O Hf Hf O O Hf O Hf O O O Hf O Hf Hf O O O O O O Hf Hf O O O Hf Hf O O Hf O Hf O O Hf O O O Hf O O O O Hf Hf O Hf O O O Hf O O O O Hf Hf O Cs O Cs Cs Cs O O Cs Cs Cs Cs", "tags": "100010011000011001001011001001101010111110011001111100111000010011110011221211122212221211122112112121212221221112121211222212211112221121112121111111111111", "positions_angstrom": [[6.525, 8.968, 9.674], [10.329, 9.98, 5.305], [3.38, 1.358, 6.008], [6.757, 5.049, 8.202], [0.381, 9.196, 9.962], [6.169, 8.656, 5.505], [4.841, 9.188, 7.687], [4.828, 9.572, 12.049], [1.62, 4.185, 14.644], [3.032, 5.545, 5.08], [8.821, 7.913, 5.381], [7.364, 7.682, 6.048], [7.902, 3.769, 6.233], [8.796, 7.551, 9.822], [3.461, 1.929, 10.337], [0.332, 0.782, 6.123], [10.494, 8.426, 7.413], [4.306, 2.01, 8.961], [10.331, 9.633, 8.502], [9.469, 2.91, 8.229], [9.398, 4.864, 10.432], [4.723, 3.605, 8.829], [6.103, 4.829, 10.899], [5.469, 0.869, 9.052], [10.488, 4.592, 6.525], [1.016, 7.548, 5.114], [10.068, 3.649, 9.583], [3.54, 8.05, 5.742], [9.413, 3.357, 6.668], [1.311, 3.554, 13.25], [8.708, 0.791, 12.317], [0.295, 0.471, 7.727], [10.053, 2.422, 10.661], [10.304, 8.426, 5.783], [4.353, 8.33, 12.879], [1.853, 0.997, 5.688], [9.895, 8.179, 10.845], [9.187, 5.751, 13.012], [3.835, 1.951, 11.926], [7.984, 3.2, 12.365], [7.989, 9.885, 12.768], [9.912, 2.078, 5.801], [6.963, 6.157, 5.745], [6.977, 2.852, 9.952], [0.925, 4.427, 8.984], [3.625, 4.202, 5.846], [1.872, 6.428, 7.245], [0.339, 6.973, 11.32], [7.879, 8.557, 8.979], [4.272, 9.467, 10.444], [6.158, 4.156, 9.38], [9.036, 8.863, 11.992], [3.558, 1.579, 7.615], [3.666, 2.724, 5.156], [5.301, 2.698, 12.162], [5.231, 9.767, 9.172], [6.447, 9.898, 12.134], [4.324, 0.111, 5.541], [2.386, 6.914, 5.762], [5.187, 4.408, 6.214], [7.48, 7.823, 7.648], [10.126, 5.534, 11.8], [4.714, 9.126, 6.086], [2.556, 3.998, 7.07], [0.986, 4.614, 12.026], [9.33, 2.239, 12.125], [6.646, 3.333, 11.504], [4.046, 0.468, 12.537], [6.7, 4.818, 6.591], [1.29, 4.928, 7.481], [10.486, 2.519, 13.232], [8.733, 9.894, 8.69], [6.465, 6.316, 24.016], [1.215, 9.07, 22.255], [2.914, 3.756, 18.951], [1.206, 6.343, 22.064], [2.938, 9.158, 16.474], [4.646, 4.888, 18.451], [3.062, 7.625, 19.633], [4.719, 9.072, 22.243], [4.717, 1.097, 22.058], [6.465, 1.066, 24.011], [8.184, 10.407, 18.408], [2.962, 6.318, 24.01], [9.968, 10.19, 22.553], [8.213, 2.353, 23.648], [2.926, 2.456, 20.417], [8.214, 7.602, 23.645], [1.186, 1.252, 19.979], [8.256, 7.905, 18.39], [2.958, 5.23, 20.419], [4.715, 2.355, 23.642], [4.714, 3.821, 22.253], [4.634, 1.208, 19.83], [1.168, 2.664, 18.455], [9.965, 8.755, 24.08], [4.751, 10.127, 18.511], [8.142, 1.316, 19.906], [6.463, 8.758, 24.067], [4.819, 6.449, 19.814], [4.714, 7.607, 23.637], [8.463, 2.681, 18.348], [6.462, 3.508, 24.077], [6.359, 2.382, 19.679], [1.211, 3.818, 22.252], [9.962, 6.313, 24.016], [8.221, 9.067, 22.255], [9.904, 9.11, 18.876], [9.96, 4.937, 22.545], [9.961, 3.506, 24.073], [8.414, 5.176, 18.442], [9.946, 2.43, 20.37], [8.234, 6.528, 19.976], [2.961, 4.938, 22.545], [9.931, 10.425, 20.412], [2.968, 8.757, 24.066], [2.729, 9.256, 18.39], [9.968, 1.065, 24.024], [10.034, 3.83, 18.982], [1.23, 5.151, 18.428], [2.962, 3.507, 24.072], [2.968, 10.19, 22.542], [8.22, 1.092, 22.067], [4.716, 6.342, 22.06], [5.33, 7.545, 18.138], [1.213, 2.354, 23.644], [2.969, 1.066, 24.009], [6.639, 3.917, 16.436], [1.012, 10.443, 18.381], [6.485, 10.468, 20.418], [6.688, 3.978, 18.344], [6.465, 4.939, 22.547], [8.211, 3.814, 22.253], [1.212, 7.604, 23.644], [0.969, 7.908, 18.238], [9.99, 7.702, 20.289], [8.212, 6.342, 22.064], [1.268, 6.586, 19.879], [6.54, 5.194, 20.27], [2.857, 10.428, 20.281], [1.21, 1.095, 22.064], [4.113, 2.297, 18.18], [6.471, 10.19, 22.542], [6.508, 9.007, 18.914], [7.977, 9.574, 14.296], [3.233, 6.438, 10.826], [2.63, 2.68, 12.686], [5.417, 9.936, 15.687], [4.247, 2.901, 15.525], [8.83, 1.58, 15.857], [10.003, 5.207, 20.443], [6.509, 7.72, 20.392], [6.675, 6.603, 13.94], [1.548, 9.612, 14.239], [3.255, 6.384, 16.247], [9.835, 6.011, 16.002]]}, "run_times": ["melt and quench of 2 cells with the learned potential PET-MAD, 64 runs (156 atoms): 2,062 to 5,764 s each on 4 vCPUs (AMD EPYC, Intel Xeon).", "r²SCAN relaxation, 125 runs (156 atoms): 145 to 1,074 s each on 16 vCPUs (AMD EPYC, Intel Xeon).", "HSE06 single point, 4 runs (156 atoms): 440 to 993 s each on 16 vCPUs (AMD EPYC, Intel Xeon)."]}